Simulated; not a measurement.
{"formula": "SrGeSe3", "space_group": "P2_1/c", "property": "Bader charges", "method": {"name": "r²SCAN+rVV10, with Bader's analysis of the density", "program": "our DFT code", "known_error": "In our tests on over 100 crystals, our DFT code's and VASP's mean charges of an element differed by 0.01 e in the median, and by about 0.3 e at most, in perchlorates, where our DFT code's match a calculation with all the electrons."}, "notes": ["Sites are numbered by element in the order of the structure's list, and are given only where an element's atoms differ by 0.05 e or more.", "A Bader charge is not an oxidation state: in a salt it's usually smaller, and in an alloy it also counts how the atoms share the space.", "Our own script averages the atoms' charges, and gives any maximum of the density on a bond between two like atoms of a non-metal or metalloid to those atoms."], "caution": "The crystal's structure or ground state is in some doubt; see the notes after the results.", "structure": {"cell": {"a": 9.452, "b": 6.203, "c": 11.971, "beta": 129.88}, "sites": [["Sr", "4e", 0.0332, 0.2358, 0.148], ["Ge", "4e", 0.4889, 0.6844, 0.9066], ["Se", "4e", 0.1842, 0.7165, 0.21], ["Se", "4e", 0.2158, 0.1999, -0.0063], ["Se", "4e", 0.5043, 0.7004, 0.1149]], "relaxed_in": "r²SCAN+rVV10", "starting_structure": "a calculated one from the Alexandria database"}, "values": {"mean_charges_e": {"Sr": 1.55, "Ge": 1.0, "Se": -0.85}, "charges_of_unlike_sites_e": {"Se1": -0.94, "Se2": -0.91, "Se3": -0.7}, "mean_basin_volumes_Å3": {"Sr": 20.5, "Ge": 15.5, "Se": 32.9}}, "ground_state": {"method": "r²SCAN+rVV10", "program": "our DFT code", "energy_above_hull_meV_per_atom": 77, "magnetic_order": "none"}, "notes_on_the_results": {"notes": ["The remaining notes are on the crystal's structure and ground state.", "At its size, the gap in r²SCAN+rVV10 is typically 20 to 40% too narrow, by our tests, and can be under half the real one."]}, "run_times": {"this_property": ["Our DFT code, r²SCAN+rVV10 single point with Bader charges (20 atoms, 72 k-points): 47 s on 16 vCPUs (Intel Xeon)."]}}